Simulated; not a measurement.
{"material": "amorphous SiO₂/largely crystalline HfO₂ with an oxide layer of 75% In and 25% Ho", "family": "dipole layers between amorphous silica and largely crystalline hafnia", "design": {"dopant": "Ho", "codopant": "In", "share": 75}, "added_cations_1e14_per_cm2": {"Ho": 1.81, "In": 5.44}, "method": "Learned potentials made this structure. NEP89 quenched the two films, and PET-MAD relaxed them, and then, with every mass set to 25 u, melted the middle of the stack at 5000 K, held it at 3200 K for 4.5 ps, cooled it to 1400 K in 9 ps and then to 100 K, and relaxed it. r²SCAN in our DFT code at 500 eV (PAW, Γ point, dipole correction) then relaxed it for up to 12 steps, towards 0.12 eV/Å. Atoms tagged 0 stayed where the potentials put them, and those tagged 2 moved as one body. The undoped stacks' and crystalline oxides' values were calculated beforehand in our DFT code, with the same PAW files. A threshold shift is the vacuum step of a blank, which is the same stack with a layer of HfO₂, less this stack's. The learned potential is poor for open 4f shells, so it melted Y in place of Ho, and only the DFT relaxation tells the two apart. There Ho is trivalent, with its 4f electrons held in the core, so their levels are left out of the gap.", "check_against_measurements": "This method missed its check: for six elements, differences between mean shifts were 0.32 V off, where 0.25 was allowed and predicting no change gives 0.44. That supports a large change's direction, and not its size. The other quantities are unchecked. No measured shift was compared for Ho. No measured shift was compared for In.", "limits": "There is no silicon channel, gate metal or fixed charge, and the layer was put at the interface by hand. The potentials have no explicit long-range electrostatics. PET-MAD's energies favour large dipoles more than r²SCAN's do, so it probably exaggerates differences between layers. The slab's free faces can set its gap. The melt's height is fixed by an assumed volume for each oxide, which the added thickness mostly repeats.", "note": "This is one small glass. Its step scatters from glass to glass by 0.6 to 1.2 V, depending on the layer, so only the mean of many is a prediction. A state's shares are as our DFT code divides it among the atoms, and another division would give other shares.", "caution": "Some of these results are doubtful; see the notes after them.", "zero_of_the_shifts": "The blank only adds HfO₂ to HfO₂, which should shift nothing, yet its vacuum step lies 0.26 ± 0.05 V from that of the stack with no layer, for an unknown cause. So the zero of these shifts is unsure by about that much, and those from the blank were mostly more negative than the measured ones. This layer's mean shift is negative from the blank and positive from the stack with no layer, so the calculation doesn't show which way it moves a threshold.", "threshold_shift_of_all_cells_V": {"mean": -0.193, "standard_error": 0.067, "cells": 126, "mean_from_the_stack_with_no_layer": 0.059}, "r2SCAN": {"vacuum_step_hafnia_less_silica_eV": -1.344, "slab_gap_eV": 3.008, "highest_filled_state_shares": {"O": 0.92, "Si": 0.0, "Hf": 0.03, "In": 0.04, "Ho": 0.0}, "lowest_empty_state_shares": {"O": 0.58, "Si": 0.05, "Hf": 0.04, "In": 0.33, "Ho": 0.01}, "threshold_shift_V": -0.2, "largest_force_left_eV_per_angstrom": 0.148, "dopants": {"Ho": {"effective_coordination_number": 5.43, "oxygen_bond_angstrom": 2.262, "share_of_its_oxygens_on_Si": 0.44, "share_of_its_oxygens_on_Hf": 0.44}, "In": {"effective_coordination_number": 4.72, "oxygen_bond_angstrom": 2.121, "share_of_its_oxygens_on_Si": 0.42, "share_of_its_oxygens_on_Hf": 0.62}}, "Si_O_Si_bridges": 42, "oxygens_on_one_Si": 12, "O_O_bonds": 0}, "structure_from_the_learned_potentials": {"cell_angstrom": [10.5, 10.5, 29.0], "elements": "O Si Si Si O O O Si O O O O O O O Si O O Si Si O O Si O O Si O O Si O Si O Si O Si O O O Si O O O O O Si Si O O O Si O O O O Si O O Si O O O O O Si O Si O Si Si Si O O O O O Hf O Hf O O Hf Hf Hf Hf Hf O O O Hf O O O O Hf O Hf O O O O O O O O O O O O O Hf O Hf Hf O Hf Hf O O O O Hf Hf O O O Hf O O Hf O Hf Hf Hf O O O Hf O O O O Hf O O In O Ho O O Ho O O O O In O O In O In In O In O", "tags": "11101010011010101100010010001110100001111110111101101010100001010011101011112111111121212122222122121222122212212221111121112221112222112212212111111111111111111111", "positions_angstrom": [[2.197, 3.907, 13.636], [6.435, 8.772, 10.453], [1.7, 7.262, 11.701], [6.634, 8.382, 7.442], [4.607, 2.461, 15.703], [3.826, 2.789, 8.756], [8.452, 6.288, 10.082], [9.465, 2.589, 8.209], [0.504, 2.255, 7.745], [6.482, 7.325, 13.652], [9.715, 8.748, 10.175], [0.215, 10.23, 7.703], [7.482, 8.806, 11.664], [9.564, 5.928, 6.022], [5.467, 10.067, 10.88], [0.152, 10.073, 6.067], [0.641, 1.885, 12.272], [6.68, 4.718, 11.347], [8.408, 1.641, 5.772], [4.251, 2.934, 7.217], [5.741, 6.997, 7.443], [7.392, 9.697, 14.205], [5.97, 5.375, 7.364], [7.142, 5.053, 6.3], [6.001, 7.139, 10.401], [5.689, 0.572, 6.034], [8.088, 7.968, 6.898], [10.138, 7.206, 8.332], [0.237, 9.768, 10.898], [8.263, 1.338, 16.235], [6.911, 5.751, 10.118], [8.391, 1.663, 7.407], [3.322, 2.817, 10.268], [6.766, 9.087, 8.884], [2.854, 0.858, 6.08], [1.548, 0.157, 5.408], [4.211, 0.313, 5.364], [0.994, 0.388, 9.906], [9.833, 7.166, 9.881], [6.472, 7.591, 18.198], [4.158, 3.959, 11.046], [1.376, 8.877, 11.676], [1.743, 3.05, 10.204], [4.683, 4.481, 6.917], [0.913, 4.81, 13.21], [4.074, 9.945, 14.516], [1.334, 6.399, 13.06], [9.653, 2.603, 9.891], [3.076, 2.492, 6.155], [5.453, 3.897, 12.013], [0.158, 4.312, 11.837], [6.43, 4.784, 8.8], [0.682, 6.628, 10.584], [9.149, 4.119, 7.813], [7.673, 8.365, 13.236], [2.651, 0.53, 7.69], [4.812, 0.323, 13.314], [9.586, 7.378, 6.799], [9.504, 0.503, 5.374], [8.792, 3.213, 5.374], [6.974, 1.133, 5.184], [3.657, 1.41, 11.037], [6.045, 9.573, 6.529], [4.96, 0.83, 11.775], [5.433, 1.809, 7.071], [8.686, 4.574, 6.319], [9.71, 10.432, 11.96], [10.073, 0.974, 13.142], [0.344, 2.92, 11.03], [1.196, 0.878, 8.324], [8.907, 1.965, 13.619], [10.424, 8.464, 5.902], [8.383, 10.376, 19.685], [1.082, 2.182, 16.244], [4.775, 2.659, 20.275], [4.58, 6.644, 18.294], [10.06, 1.324, 22.001], [1.298, 1.636, 18.26], [5.048, 5.044, 19.446], [8.247, 2.576, 20.169], [3.023, 9.359, 19.647], [8.558, 6.676, 18.177], [8.199, 1.251, 18.172], [6.492, 3.64, 19.711], [6.56, 5.103, 23.39], [2.742, 5.488, 18.538], [4.812, 9.055, 23.754], [10.006, 8.093, 18.233], [4.812, 7.687, 22.284], [3.279, 7.033, 11.495], [3.056, 3.853, 21.804], [6.56, 6.571, 21.995], [10.064, 3.853, 21.807], [10.06, 5.102, 23.392], [3.058, 1.324, 21.998], [6.598, 9.088, 19.615], [4.807, 3.806, 23.754], [1.313, 9.052, 23.756], [8.192, 7.538, 16.313], [10.059, 6.572, 21.999], [9.48, 5.446, 16.792], [1.312, 3.805, 23.766], [1.309, 0.995, 23.816], [8.31, 0.998, 23.815], [1.281, 3.026, 19.946], [8.306, 6.25, 23.813], [6.567, 3.851, 21.806], [4.811, 0.996, 23.808], [6.374, 2.308, 18.155], [4.811, 2.437, 22.283], [6.568, 9.1, 21.8], [9.82, 3.997, 19.688], [1.309, 7.687, 22.281], [1.309, 6.248, 23.813], [8.311, 7.689, 22.282], [10.182, 9.405, 19.677], [4.719, 10.46, 19.32], [2.696, 0.254, 14.805], [10.402, 0.118, 17.709], [1.376, 0.162, 19.819], [10.06, 10.349, 23.387], [3.237, 3.891, 19.652], [3.254, 2.488, 18.205], [0.922, 8.045, 16.04], [3.062, 6.573, 21.999], [6.562, 10.352, 23.386], [10.062, 9.101, 21.8], [3.87, 8.413, 14.226], [4.702, 1.014, 17.59], [10.422, 5.737, 19.201], [1.309, 2.44, 22.29], [8.312, 2.441, 22.288], [3.059, 10.348, 23.385], [8.315, 3.807, 23.765], [7.33, 3.58, 15.123], [10.34, 4.853, 14.414], [3.059, 5.101, 23.39], [6.564, 1.323, 21.996], [4.904, 5.953, 16.492], [4.812, 6.249, 23.816], [8.314, 9.055, 23.757], [1.063, 10.027, 16.027], [3.059, 9.1, 21.799], [4.784, 7.975, 20.148], [2.649, 2.432, 14.942], [3.136, 8.071, 18.086], [7.005, 1.464, 14.462], [5.041, 4.718, 13.37], [8.236, 7.851, 20.129], [9.43, 3.38, 15.807], [2.644, 0.148, 17.485], [5.849, 2.253, 12.168], [9.835, 2.7, 18.124], [9.124, 7.73, 13.447], [5.55, 4.395, 15.453], [7.946, 4.935, 19.142], [0.119, 0.163, 14.434], [4.612, 6.909, 12.998], [5.06, 10.223, 15.842], [6.785, 8.922, 16.117], [9.838, 6.837, 15.137], [6.708, 10.239, 17.799], [1.284, 6.95, 18.132], [1.36, 8.062, 20.142]]}, "structure_after_r2SCAN": {"cell_angstrom": [10.5, 10.5, 29.0], "elements": "O Si Si Si O O O Si O O O O O O O Si O O Si Si O O Si O O Si O O Si O Si O Si O Si O O O Si O O O O O Si Si O O O Si O O O O Si O O Si O O O O O Si O Si O Si Si Si O O O O O Hf O Hf O O Hf Hf Hf Hf Hf O O O Hf O O O O Hf O Hf O O O O O O O O O O O O O Hf O Hf Hf O Hf Hf O O O O Hf Hf O O O Hf O O Hf O Hf Hf Hf O O O Hf O O O O Hf O O In O Ho O O Ho O O O O In O O In O In In O In O", "tags": "11101010011010101100010010001110100001111110111101101010100001010011101011112111111121212122222122121222122212212221111121112221112222112212212111111111111111111111", "positions_angstrom": [[2.023, 4.111, 13.557], [6.265, 8.803, 10.399], [1.522, 7.373, 11.73], [6.634, 8.382, 7.442], [4.265, 2.428, 15.5], [3.826, 2.789, 8.756], [8.352, 6.358, 10.058], [9.465, 2.589, 8.209], [0.504, 2.255, 7.745], [6.092, 7.629, 13.71], [9.587, 8.819, 10.106], [0.215, 10.23, 7.703], [7.254, 8.94, 11.638], [9.564, 5.928, 6.022], [5.263, 10.11, 10.717], [0.152, 10.073, 6.067], [0.505, 1.998, 12.285], [6.606, 4.749, 11.342], [8.408, 1.641, 5.772], [4.251, 2.934, 7.217], [5.741, 6.997, 7.443], [7.254, 9.803, 14.187], [5.97, 5.375, 7.364], [7.142, 5.053, 6.3], [5.888, 7.156, 10.366], [5.689, 0.572, 6.034], [8.088, 7.968, 6.898], [10.138, 7.206, 8.332], [0.094, 9.849, 10.834], [7.979, 1.428, 16.052], [6.829, 5.787, 10.111], [8.391, 1.663, 7.407], [3.23, 2.891, 10.226], [6.766, 9.087, 8.884], [2.854, 0.858, 6.08], [1.548, 0.157, 5.408], [4.211, 0.313, 5.364], [0.96, 0.428, 9.898], [9.726, 7.231, 9.856], [5.878, 7.744, 17.825], [4.07, 4.035, 10.985], [1.173, 8.981, 11.713], [1.657, 3.134, 10.162], [4.683, 4.481, 6.917], [0.686, 4.926, 13.124], [3.708, 9.966, 14.308], [1.071, 6.528, 13.074], [9.591, 2.6, 9.874], [3.076, 2.492, 6.155], [5.352, 3.933, 11.961], [0.026, 4.416, 11.712], [6.43, 4.784, 8.8], [0.553, 6.722, 10.598], [9.149, 4.119, 7.813], [7.406, 8.489, 13.19], [2.651, 0.53, 7.69], [4.616, 0.264, 13.17], [9.586, 7.378, 6.799], [9.504, 0.503, 5.374], [8.792, 3.213, 5.374], [6.974, 1.133, 5.184], [3.477, 1.485, 11.015], [6.045, 9.573, 6.529], [4.79, 0.846, 11.666], [5.433, 1.809, 7.071], [8.686, 4.574, 6.319], [9.505, 10.62, 11.75], [9.832, 1.074, 13.008], [0.258, 2.996, 10.988], [1.196, 0.878, 8.324], [8.668, 2.068, 13.483], [10.424, 8.464, 5.902], [7.928, 10.432, 19.398], [0.696, 2.246, 15.964], [4.274, 2.754, 19.96], [4.013, 6.727, 17.954], [9.522, 1.427, 21.688], [0.868, 1.721, 17.981], [4.534, 5.146, 19.112], [7.732, 2.685, 19.857], [2.537, 9.413, 19.317], [8.076, 6.756, 18.006], [7.681, 1.354, 17.949], [5.966, 3.755, 19.402], [6.022, 5.206, 23.076], [2.205, 5.545, 18.231], [4.273, 9.158, 23.441], [9.478, 8.198, 17.964], [4.273, 7.79, 21.97], [3.086, 7.086, 11.517], [2.517, 3.956, 21.49], [6.022, 6.674, 21.682], [9.525, 3.956, 21.493], [9.521, 5.205, 23.079], [2.52, 1.427, 21.685], [6.053, 9.196, 19.302], [4.269, 3.909, 23.441], [0.774, 9.155, 23.442], [7.702, 7.312, 16.081], [9.521, 6.675, 21.686], [9.524, 5.601, 16.711], [0.774, 3.908, 23.453], [0.771, 1.098, 23.503], [7.772, 1.101, 23.502], [0.783, 3.135, 19.648], [7.768, 6.353, 23.5], [6.029, 3.954, 21.493], [4.273, 1.099, 23.495], [5.88, 2.411, 17.858], [4.272, 2.54, 21.969], [6.029, 9.203, 21.487], [9.333, 4.069, 19.393], [0.771, 7.79, 21.968], [0.77, 6.351, 23.5], [7.772, 7.792, 21.968], [9.773, 9.535, 19.356], [4.275, 10.513, 19.072], [2.36, 0.34, 14.532], [10.095, 0.126, 17.433], [0.941, 0.29, 19.564], [9.522, 10.452, 23.073], [2.731, 3.977, 19.351], [2.786, 2.583, 17.906], [0.522, 8.084, 15.795], [2.523, 6.676, 21.686], [6.024, 10.455, 23.072], [9.524, 9.204, 21.486], [3.385, 8.44, 14.087], [4.278, 1.046, 17.303], [9.801, 5.892, 19.163], [0.771, 2.542, 21.977], [7.774, 2.544, 21.975], [2.521, 10.451, 23.072], [7.777, 3.91, 23.452], [7.046, 3.633, 15.019], [10.021, 4.856, 14.233], [2.521, 5.204, 23.077], [6.025, 1.426, 21.682], [4.399, 5.992, 16.154], [4.273, 6.352, 23.503], [7.775, 9.158, 23.443], [0.746, 10.024, 15.806], [2.521, 9.203, 21.485], [4.245, 8.032, 19.823], [2.302, 2.476, 14.703], [2.566, 8.113, 17.769], [6.781, 1.503, 14.314], [4.903, 4.739, 13.311], [7.596, 7.852, 19.805], [9.156, 3.406, 15.63], [2.275, 0.207, 17.252], [5.692, 2.265, 12.108], [9.42, 2.73, 17.856], [8.788, 7.707, 13.282], [5.244, 4.342, 15.415], [7.444, 4.909, 18.619], [-0.226, 0.151, 14.245], [4.289, 6.848, 13.124], [4.639, 10.17, 15.659], [6.298, 8.774, 15.861], [9.498, 6.839, 14.959], [6.259, 10.35, 17.509], [0.661, 6.881, 17.766], [0.85, 8.166, 19.83]]}, "notes_on_the_results": {"known_limit": "Where our DFT code holds a lanthanide's 4f shell in the core, it uses pslibrary's PAW files with an added f projector. That projector was set by agreement with VASP, so a repeat in VASP isn't wholly independent. "}, "run_times": ["melt and quench of 2 cells with the learned potential PET-MAD, 64 runs (164 atoms): 1,989 to 6,169 s each on 4 vCPUs (AMD EPYC, Intel Xeon).", "r²SCAN relaxation in our DFT code, 128 runs (164 atoms): 141 to 1,187 s each on 16 vCPUs (AMD EPYC, Intel Xeon).", "HSE06 single point in our DFT code, 4 runs (164 atoms): 423 to 1,317 s each on 16 vCPUs (AMD EPYC, Intel Xeon)."]}